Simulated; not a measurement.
{"formula": "Cs3PaSn2S6", "space_group": "C2/m", "property": "relaxed structure and formation energy", "method": {"name": "r²SCAN+rVV10", "program": "dft", "known_error": "On compounds of Pa to Cm in our tests, with or without rVV10, it missed over 50 measured formation enthalpies by 0.07 to 0.08 eV per atom and 147 volumes by 2.2% on average. Its competing phases and elements may have used any of our builds. Put on one zero, their energies agreed within 0.13 meV per atom in nine of ten, but about one magnetic run in fifty ended in another state."}, "notes": ["A learned potential took the relaxation's first steps, and DFT finished it. No distortion of lower symmetry was looked for, except any that an order of spins or orbitals brings, so the crystal may be unstable against one.", "The values with spin–orbit coupling rest on a further run, with no atom moved. All the others leave it out. With Pa to Cm we haven't tested the coupling's effect on the formation energy against measurement, and it can differ much between functionals and between programs.", "The hull is built from a list of measured and predicted phases of these elements, in the same method. Most of those were relaxed by a learned potential and then loosely by DFT, which in a few left the potential's cell as it was.", "In our tests the cohesive energies of Th to Cm missed by up to 1 eV per atom.", "A label such as Cs1 counts that element's sites, in the structure's order.", "Our list of phases has no other structure of this formula, so none was compared.", "Few compounds of Pa have been made, so a missing competing phase is likelier than usual.", "Protactinium has no stable isotope, so this crystal is radioactive.", "The gap in r²SCAN+rVV10 is typically 20 to 30% too narrow, by our tests.", "With spin–orbit coupling a gap in r²SCAN+rVV10 is usually too narrow, so it needn't be nearer the real one than the gap without."], "structure": {"cell": {"a": 7.319, "b": 12.618, "c": 8.192, "beta": 106.98}, "sites": [["Cs", "2a", 0, 0, 0], ["Cs", "4g", 0, 0.3221, 0], ["Pa", "2d", 0, 0.5, 0.5], ["Sn", "4h", 0, 0.1659, 0.5], ["S", "4i", 0.2568, 0, 0.6882], ["S", "8j", 0.2141, 0.3457, 0.682]], "relaxed_in": "r²SCAN+rVV10", "before_relaxation": {"source": "a calculated one from the Alexandria database", "space_group": "C2/m", "cell": {"a": 7.413, "b": 12.805, "c": 8.27, "beta": 107.18}, "sites": [["Cs", "2a", 0, 0, 0], ["Cs", "4g", 0, 0.3243, 0], ["Pa", "2d", 0, 0.5, 0.5], ["Sn", "4h", 0, 0.1659, 0.5], ["S", "4i", 0.2575, 0, 0.6857], ["S", "8j", 0.2131, 0.3471, 0.6816]]}}, "values": {"formation_energy_eV_per_atom": -1.331, "energy_above_hull_meV_per_atom": 23, "cohesive_energy_eV_per_atom": 4.21, "band_gap_eV": 1.31, "gap_is_direct": false, "least_direct_gap_eV": 1.35, "density_g_per_cm3": 4.86, "volume_Å3_per_atom": 30.15, "magnetic_order": "none", "formation_energy_with_spin_orbit_eV_per_atom": -1.332, "band_gap_with_spin_orbit_eV": 1.17, "least_direct_gap_with_spin_orbit_eV": 1.24, "dimensions_of_bonding": 3, "is_polar": false, "nearest_neighbours_Å": {"Pa–S": 2.67, "Sn–S": 2.91, "Cs–S": 3.42}, "neighbours": {"Cs1": "6 S (4 at 3.43 and 2 at 3.59 Å)", "Cs2": "6 S (2 at 3.42, 2 at 3.48 and 2 at 3.53 Å)", "Pa": "6 S at 2.67 Å [PaS₆ octahedron, angles 86 to 94°]", "Sn": "6 S (4 at 2.91 and 2 at 2.93 Å) [SnS₆ octahedron, angles 77 to 98°]", "S1": "1 Pa at 2.67 Å, 2 Sn at 2.93 Å and 3 Cs (2 at 3.48 and 1 at 3.59 Å)", "S2": "1 Pa at 2.67 Å, 2 Sn at 2.91 Å and 3 Cs (1 at 3.42, 1 at 3.43 and 1 at 3.53 Å)"}, "lowest_mixture_of_other_formulas": [{"formula": "CsPaS3", "space_group": "Pm-3m", "share_of_atoms": 0.417, "formation_energy_eV_per_atom": -1.846, "structure_is_from": "Alexandria"}, {"formula": "CsSnS2", "space_group": "Pnma", "share_of_atoms": 0.333, "formation_energy_eV_per_atom": -1.012, "structure_is_from": "Alexandria"}, {"formula": "Cs3SnS3", "space_group": "C2/c", "share_of_atoms": 0.194, "formation_energy_eV_per_atom": -1.268, "structure_is_by_analogy": true}, {"formula": "Sn", "share_of_atoms": 0.056}], "energy_above_that_mixture_meV_per_atom": 23}, "notes_on_the_results": {"notes": ["Through its 6 S, Pa shares edges with 6 Sn. Through its 6 S, Sn shares edges with 3 Pa and 3 Sn. That count leaves out Cs.", "The formation energy is relative to bcc Cs, tetragonal Pa, grey Sn and orthorhombic S₈.", "No moments survive from a start with parallel spins.", "The band gap is indirect, from the zone-boundary point k = (0, 0, 0.5) to the zone-boundary point k = (0.5, 0.5, 0). The least direct gap lies at the zone-boundary point k = (0, 0, 0.5). Here k is in the reciprocal axes of the conventional cell."]}, "run_times": {"relaxation_and_ground_state": ["The learned potential PET-MAD, first guess at the structure, which DFT may not use (12 atoms): 16 s on 4 vCPUs (AMD EPYC).", "r²SCAN+rVV10 single point, 2 runs (12 atoms): 11 s (24 k-points, spin-polarised) and 12 s (3×3×3 k-mesh) on 4 vCPUs.", "r²SCAN+rVV10 relaxation, 3 runs (12 atoms): from 7 s (5×5×5 k-mesh, 2 steps) to 14 s (24 k-points, 7 steps) on 16 vCPUs (Intel Xeon), summing to 30 s.", "r²SCAN+rVV10 single point with band energies, 2 runs (12 atoms, 24 k-points): 11 s (bands at 45 k-points) and 16 s (bands at 77 k-points) on 16 vCPUs (Intel Xeon).", "r²SCAN+rVV10 single point with band energies (12 atoms, 24 k-points, bands at 10 k-points): 11 s on 4 vCPUs (AMD EPYC).", "r²SCAN+rVV10+SOC single point with band energies, 2 runs (12 atoms, 3×3×3 k-mesh): 11 s (bands at 9 k-points) and 14 s (with a search for the band edges over many further k-points) on 16 vCPUs (Intel Xeon).", "Together these used 25 vCPU-minutes."]}}